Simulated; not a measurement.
{"material": "Hf₅Sn₃ on α-Ga₂O₃(0001)", "family": "contacts to zinc oxide and gallium oxide", "design": {"semiconductor": "alpha-Ga2O3", "face": "(0001)", "contact": "Hf5Sn3"}, "name": "Hf₅Sn₃ on α-Ga₂O₃(0001)", "semiconductor": "alpha-Ga2O3", "semiconductor_face": "(0001)", "contact": "Hf5Sn3", "contact_structure": "relaxed from COD 1523285", "contact_space_group": "P6_3/mcm", "spin": "none, so any magnetic order is left out", "terminating_element": null, "segregated_element": null, "method": "Periodic cells of alternating semiconductor and contact, each with two interfaces and its own orientation of the contact, which takes the strain. The learned potential PET-MAD chose each cell's endings and arrangement. Our DFT code then relaxed all but the semiconductor's middle in r²SCAN (PAW, 480 eV). A barrier joins r²SCAN's Fermi level to the bulk's HSE06 band edges through the electrostatic potential in that middle, with spin–orbit coupling in the valence edge. It and the interface energy are means of the cell's two interfaces. The interface energy is against the bulk semiconductor and the strained contact, whose strain energy is the learned potential's, at the chemical potentials given, which are in the middle of any range that is left free, and against the pure element for any added atoms. That with no reservoir has each cell at the potentials that favour it least, of those that the two crystals allow. A relaxation has settled once its forces are under 0.12 eV/Å and the next step promises under 0.03 eV, or once they are under 0.35 eV/Å and two steps have gained under 0.03 eV.", "check_against_measurements": {"summary": "This method failed its comparison with measurements on such contacts. Against published electron barriers of 28 contacts on ZnO and β-Ga₂O₃, it was 0.57 eV off (root mean square), and 0.28 eV too low on average. The difference between two contacts was 0.75 eV off, which is worse than the 0.25 eV of predicting none, as it makes barriers vary with the metal far more than measured ones do. Compounds and interface energies are unchecked. That comparison came before the search was made to favour stoichiometric faces, and a rerun of most of its cases was still worse than predicting none. The calculated gaps of ZnO and β-Ga₂O₃ are only 2.50 and 4.19 eV, against a measured 3.35 (as quoted in Allen's thesis, University of Canterbury, 2008) and 4.88 (as quoted by Mock et al., Physical Review B 96, 245205, 2017), so hole barriers are probably too low. So these values are this method's, and aren't known to be a real contact's.", "properties": {}}, "notes": ["every interface is clean and at 0 K; the search lets the outer 3 to 4 Å of each crystal mix, which for a reactive metal can take up most or all of the contact, as that may be only 11 Å thick", "the search is short and can miss the lowest arrangement, and the barriers have no image lowering or band bending", "the k-mesh is shifted to leave out the zone's centre, so states at a band's very edge aren't sampled; a negative barrier means that the Fermi level lies in the band, and its size is rough", "VASP supplied the band edges' small steps from the k-mesh to the true extrema, and the spin–orbit shift", "in choosing the cells, any more or less O than a stoichiometric face has was priced at whichever end of the semiconductor's range of chemical potentials favours it least"], "caution": "Some of these results are doubtful; see the notes after them.", "electron_barrier_eV": 0.32, "hole_barrier_eV": 4.31, "hse06_band_gap_eV": 4.62, "interface_energy_J_per_m2": -4.18, "interface_energy_with_no_reservoir_J_per_m2": -1.3, "values_are": "means over the cells", "cells_without_a_result": 0, "barrier_standard_error_eV": 0.48, "barrier_standard_error_is": "from the difference between a cell's two interfaces", "chemical_potentials_against_the_elements_eV": {"Ga": -2.59, "O": -1.72, "Hf": -0.38, "Sn": -0.64}, "cells": [{"contact_face": "(0001)", "contact_strains_percent": [2.7, 2.7], "area_angstrom2": 64.5, "formula": "Ga59Hf31O101Sn16", "electron_barrier_eV": 0.32, "hole_barrier_eV": 4.31, "interface_energy_J_per_m2": -4.18, "rough_electron_barriers_at_the_semiconductors_upper_and_lower_faces_from_the_field_in_its_middle_eV": [0.79, -0.16], "k_mesh": [4, 4, 1], "largest_force_eV_per_angstrom": 0.099, "relaxation_settled": true, "thickest_mixed_layer_angstrom": 2.9, "contact_atoms": 47, "contact_atoms_over_3.6_angstrom_from_the_semiconductors": 27, "structure_from_the_learned_potential": {"lattice_angstrom": [[0.0, 8.633, 0.0], [-7.476, -4.317, 0.0], [-1.855, 0.816, 41.235]], "species": ["Hf", "Hf", "Hf", "Sn", "Sn", "Sn", "O", "Hf", "O", "Hf", "Hf", "Hf", "O", "O", "O", "O", "O", "O", "O", "O", "O", "Ga", "Ga", "Ga", "Ga", "Ga", "Ga", "O", "O", "O", "O", "O", "O", "O", "O", "O", "Ga", "Ga", "Ga", "Ga", "Ga", "Ga", "O", "O", "O", "O", "O", "O", "O", "O", "O", "Ga", "Ga", "Ga", "Ga", "Ga", "Ga", "O", "O", "O", "O", "O", "O", "O", "O", "O", "Ga", "Ga", "Ga", "Ga", "Ga", "Ga", "O", "O", "O", "O", "O", "O", "O", "O", "O", "Ga", "Ga", "Ga", "Ga", "Ga", "Ga", "O", "O", "O", "O", "O", "O", "O", "O", "O", "Ga", "Ga", "Ga", "Ga", "Ga", "Ga", "O", "O", "O", "O", "O", "O", "O", "O", "O", "Ga", "Ga", "Ga", "Ga", "Ga", "Ga", "O", "O", "O", "O", "O", "O", "O", "O", "O", "Ga", "Ga", "Ga", "Ga", "Ga", "Ga", "O", "O", "O", "O", "O", "O", "O", "O", "O", "Ga", "Ga", "Ga", "Ga", "Ga", "Ga", "O", "O", "O", "O", "O", "O", "O", "O", "O", "Ga", "Ga", "Ga", "Ga", "Hf", "Ga", "O", "O", "O", "O", "O", "O", "O", "Hf", "Hf", "Hf", "Hf", "Hf", "O", "O", "Sn", "Sn", "Sn", "Sn", "Hf", "Hf", "Hf", "Hf", "Hf", "Sn", "Sn", "Sn", "Hf", "Hf", "Hf", "Hf", "Hf", "Sn", "Sn", "Sn", "Hf", "Hf", "Hf", "Hf", "Hf", "Sn", "Sn", "Sn", "Hf", "Hf", "Hf"], "cartesian_positions_angstrom": [[-2.393, 5.032, -15.886], [-0.119, 0.678, -15.94], [-3.544, 1.732, -14.965], [-5.031, 4.374, -14.792], [-0.452, 3.218, -14.737], [-2.469, -0.964, -14.75], [-5.311, 1.218, -13.924], [-7.278, 1.644, -13.29], [-2.86, 1.873, -13.07], [-2.633, 3.956, -12.394], [-0.685, 0.881, -12.525], [-4.346, 0.336, -12.268], [-7.236, 3.413, -12.508], [-1.396, 5.503, -11.857], [-6.43, 0.588, -11.73], [-6.743, -2.669, -11.291], [-2.126, 0.089, -11.331], [-4.098, -1.443, -11.293], [-1.49, 2.763, -11.199], [-4.222, 4.251, -11.282], [-4.257, 1.712, -10.91], [-0.101, 5.636, -10.364], [-5.031, 5.765, -10.513], [-2.536, 1.526, -10.12], [-0.011, 2.744, -9.842], [-2.652, -1.332, -9.96], [-4.932, 2.944, -9.697], [-0.836, 7.117, -9.365], [-0.747, 4.374, -9.099], [-5.764, -1.534, -9.053], [-3.469, 5.774, -9.087], [-5.816, 4.451, -9.09], [-6.054, 1.492, -9.008], [-0.992, 1.416, -8.934], [-3.28, 0.141, -8.909], [-3.244, 2.823, -8.852], [-5.01, -0.0, -8.144], [-0.05, 8.571, -8.185], [-2.486, 4.407, -8.14], [-7.419, 1.405, -7.505], [-5.009, -2.853, -7.586], [-2.502, 1.462, -7.396], [-1.702, 5.67, -6.847], [-6.727, 3.017, -6.822], [-6.49, -0.033, -6.768], [-6.733, -3.013, -6.782], [-4.234, -1.31, -6.766], [-1.517, -0.033, -6.768], [-4.017, 4.356, -6.769], [-4.272, 1.336, -6.74], [-1.713, 3.045, -6.72], [0.018, 2.855, -5.885], [-2.509, -1.455, -5.901], [-4.991, 2.918, -5.89], [-4.983, 0.008, -5.286], [-7.489, -4.316, -5.31], [-2.484, 4.298, -5.281], [-3.241, -0.123, -4.521], [-0.769, 1.564, -4.519], [-3.473, 2.872, -4.513], [-5.746, 4.194, -4.527], [-3.245, 5.878, -4.53], [-5.959, -1.444, -4.512], [-0.743, 4.2, -4.517], [-5.759, 1.579, -4.525], [-0.978, 7.18, -4.532], [-2.492, 1.439, -3.657], [-4.984, -2.878, -3.657], [0.0, 5.755, -3.657], [0.0, 2.878, -3.064], [-2.492, -1.439, -3.064], [-4.984, 2.878, -3.064], [-6.72, 0.128, -2.24], [-1.736, 2.75, -2.24], [-6.498, -2.878, -2.24], [-1.736, 0.128, -2.24], [-4.228, -1.567, -2.24], [-1.513, 5.755, -2.24], [-4.228, 4.445, -2.24], [-6.72, 2.75, -2.24], [-4.005, 1.439, -2.24], [-4.984, 0.0, -1.417], [-7.476, -4.316, -1.417], [-2.492, 4.316, -1.417], [-2.492, 1.439, -0.823], [-4.984, 5.755, -0.823], [-7.476, 1.439, -0.823], [-0.757, 1.311, 0.0], [-5.741, -1.311, 0.0], [-0.979, 4.316, 0.0], [-3.249, 5.627, 0.0], [-0.757, 7.322, 0.0], [-3.471, 0.0, 0.0], [-5.741, 1.311, 0.0], [-3.249, 3.006, 0.0], [-5.963, 4.316, 0.0], [0.0, 2.878, 0.823], [-2.492, -1.439, 0.823], [-4.984, 2.878, 0.823], [-4.984, 0.0, 1.417], [-7.476, -4.316, 1.417], [-2.492, 4.316, 1.417], [-4.228, 1.567, 2.24], [-6.72, -0.128, 2.24], [-4.005, -1.439, 2.24], [-6.72, -2.75, 2.24], [-1.736, -0.128, 2.24], [-6.498, 2.878, 2.24], [-1.736, 5.884, 2.24], [-4.228, 4.188, 2.24], [-1.513, 2.878, 2.24], [-2.492, 1.439, 3.064], [-4.984, -2.878, 3.064], [0.0, 5.755, 3.064], [0.0, 2.878, 3.657], [-2.492, -1.439, 3.657], [-4.984, 2.878, 3.657], [-5.744, -1.576, 4.531], [-3.243, 0.123, 4.542], [-5.947, 1.444, 4.506], [-0.773, 7.079, 4.509], [-5.734, 4.443, 4.537], [-0.981, 1.44, 4.541], [-3.251, 2.752, 4.526], [-0.75, 4.435, 4.511], [-3.472, 5.768, 4.539], [-4.982, -0.001, 5.305], [-7.472, -4.321, 5.316], [-2.492, 4.321, 5.288], [-2.512, 1.453, 5.907], [-4.988, -2.89, 5.91], [0.019, 5.769, 5.848], [-6.448, 0.048, 6.728], [-1.691, 5.589, 6.726], [-6.798, 3.001, 6.745], [-6.763, -2.952, 6.774], [-4.018, 4.28, 6.799], [-4.212, -1.299, 6.799], [-1.727, 2.982, 6.806], [-4.182, 1.348, 6.846], [-1.57, 0.045, 6.871], [-7.433, -1.338, 7.48], [-2.449, 7.124, 7.496], [-5.098, 2.884, 7.613], [-2.499, 4.23, 8.125], [-4.879, 0.016, 8.171], [-0.122, 0.174, 8.201], [-5.866, 4.216, 8.85], [-3.2, 5.894, 8.849], [-0.708, 4.251, 8.926], [-5.664, 1.536, 8.972], [-5.945, -1.443, 8.993], [-1.026, 7.324, 9.097], [-3.342, 2.95, 9.301], [-0.79, 1.617, 9.36], [-3.33, -0.144, 9.36], [-7.399, 1.618, 9.428], [-4.968, 5.665, 9.584], [-2.555, 1.388, 10.076], [-2.688, 7.01, 10.489], [-7.335, -1.112, 10.609], [-4.432, 3.638, 10.834], [-0.117, 5.236, 11.209], [-6.246, 3.074, 11.434], [-5.431, -0.42, 11.432], [-3.978, 1.881, 11.655], [-6.668, -2.691, 11.709], [-1.558, 3.264, 11.862], [-1.78, 0.627, 11.836], [-0.014, -0.082, 12.483], [-1.895, 5.226, 12.48], [-5.878, 1.306, 12.511], [-5.282, -1.76, 12.962], [-2.586, 2.027, 13.194], [-0.777, 6.746, 13.249], [-6.751, -0.392, 13.491], [-4.426, 4.297, 13.736], [-3.694, -0.083, 15.005], [-6.967, -3.424, 15.242], [-2.104, 4.228, 15.4], [-0.834, 6.903, 15.354], [-6.648, -0.223, 15.51], [-5.21, 2.476, 15.716], [-1.926, 1.618, 16.619], [-4.334, 6.006, 16.401], [-2.234, -1.002, 18.014], [-3.805, 3.397, 18.132], [-6.771, -1.759, 18.111], [-0.999, 4.966, 18.207], [-6.786, 3.825, 18.05], [-4.847, 0.553, 18.098], [-1.794, 1.61, 19.487], [-4.256, 5.974, 19.436], [-3.815, -0.1, 20.906], [-2.275, 4.221, 20.936], [-6.759, -3.577, 20.874], [-1.09, 6.977, 20.888], [-6.79, -0.448, 20.968], [-5.02, 2.639, 20.872], [-1.788, 1.579, 22.357], [-4.299, 5.934, 22.348], [-2.274, -1.048, 23.804], [-3.809, 3.327, 23.697], [-6.784, -1.837, 23.879], [-1.09, 4.888, 23.653], [-6.773, 3.61, 23.513], [-5.049, 0.629, 23.576]]}, "structure_relaxed_in_r2scan": {"lattice_angstrom": [[0.0, 8.633, 0.0], [-7.476, -4.317, 0.0], [-1.808, 1.004, 41.057]], "species": ["Hf", "Hf", "Hf", "Sn", "Sn", "Sn", "O", "Hf", "O", "Hf", "Hf", "Hf", "O", "O", "O", "O", "O", "O", "O", "O", "O", "Ga", "Ga", "Ga", "Ga", "Ga", "Ga", "O", "O", "O", "O", "O", "O", "O", "O", "O", "Ga", "Ga", "Ga", "Ga", "Ga", "Ga", "O", "O", "O", "O", "O", "O", "O", "O", "O", "Ga", "Ga", "Ga", "Ga", "Ga", "Ga", "O", "O", "O", "O", "O", "O", "O", "O", "O", "Ga", "Ga", "Ga", "Ga", "Ga", "Ga", "O", "O", "O", "O", "O", "O", "O", "O", "O", "Ga", "Ga", "Ga", "Ga", "Ga", "Ga", "O", "O", "O", "O", "O", "O", "O", "O", "O", "Ga", "Ga", "Ga", "Ga", "Ga", "Ga", "O", "O", "O", "O", "O", "O", "O", "O", "O", "Ga", "Ga", "Ga", "Ga", "Ga", "Ga", "O", "O", "O", "O", "O", "O", "O", "O", "O", "Ga", "Ga", "Ga", "Ga", "Ga", "Ga", "O", "O", "O", "O", "O", "O", "O", "O", "O", "Ga", "Ga", "Ga", "Ga", "Ga", "Ga", "O", "O", "O", "O", "O", "O", "O", "O", "O", "Ga", "Ga", "Ga", "Ga", "Hf", "Ga", "O", "O", "O", "O", "O", "O", "O", "Hf", "Hf", "Hf", "Hf", "Hf", "O", "O", "Sn", "Sn", "Sn", "Sn", "Hf", "Hf", "Hf", "Hf", "Hf", "Sn", "Sn", "Sn", "Hf", "Hf", "Hf", "Hf", "Hf", "Sn", "Sn", "Sn", "Hf", "Hf", "Hf", "Hf", "Hf", "Sn", "Sn", "Sn", "Hf", "Hf", "Hf"], "cartesian_positions_angstrom": [[-2.513, 4.796, -15.714], [-0.242, 0.377, -15.726], [-3.636, 1.484, -14.835], [-5.166, 4.1, -14.628], [-0.548, 2.954, -14.548], [-2.496, -1.197, -14.426], [-5.486, 0.932, -13.861], [-7.377, 1.365, -13.304], [-3.226, 1.867, -12.931], [-2.681, 3.832, -12.389], [-0.346, 0.337, -12.359], [-4.482, 0.215, -12.183], [-7.066, 2.88, -11.855], [-1.454, 5.378, -11.794], [-6.502, 0.262, -11.585], [-6.677, -2.799, -11.233], [-1.947, -0.015, -11.213], [-4.022, -1.516, -11.188], [-1.506, 2.737, -11.15], [-4.243, 4.14, -11.158], [-4.261, 1.497, -10.736], [-0.066, 5.74, -10.436], [-4.979, 5.716, -10.428], [-2.476, 1.477, -10.142], [0.007, 2.817, -9.945], [-2.613, -1.353, -9.873], [-4.888, 2.919, -9.715], [-0.83, 7.073, -9.163], [-0.727, 4.426, -9.078], [-5.772, -1.532, -9.024], [-3.456, 5.763, -8.992], [-5.766, 4.426, -8.986], [-6.038, 1.518, -8.962], [-0.945, 1.449, -8.906], [-3.229, 0.108, -8.812], [-3.214, 2.792, -8.811], [-5.021, 0.019, -8.171], [-0.023, 8.607, -8.162], [-2.441, 4.374, -8.145], [-7.454, 1.434, -7.58], [-4.988, -2.864, -7.563], [-2.494, 1.457, -7.422], [-1.708, 5.645, -6.778], [-6.744, 3.017, -6.76], [-6.496, 0.005, -6.747], [-6.71, -3.007, -6.728], [-4.244, -1.312, -6.72], [-1.504, -0.011, -6.708], [-4.006, 4.346, -6.711], [-4.255, 1.332, -6.697], [-1.708, 3.033, -6.685], [0.029, 2.876, -5.897], [-2.506, -1.45, -5.904], [-5.0, 2.91, -5.898], [-4.983, 0.014, -5.31], [-7.487, -4.314, -5.307], [-2.488, 4.305, -5.297], [-3.249, -0.126, -4.489], [-0.756, 1.568, -4.481], [-3.473, 2.878, -4.479], [-5.749, 4.189, -4.489], [-3.242, 5.882, -4.493], [-5.96, -1.432, -4.485], [-0.751, 4.196, -4.484], [-5.751, 1.578, -4.49], [-0.982, 7.188, -4.491], [-2.492, 1.439, -3.657], [-4.984, -2.878, -3.657], [0.0, 5.755, -3.657], [0.0, 2.878, -3.064], [-2.492, -1.439, -3.064], [-4.984, 2.878, -3.064], [-6.72, 0.128, -2.24], [-1.736, 2.75, -2.24], [-6.498, -2.878, -2.24], [-1.736, 0.128, -2.24], [-4.228, -1.567, -2.24], [-1.513, 5.755, -2.24], [-4.228, 4.445, -2.24], [-6.72, 2.75, -2.24], [-4.005, 1.439, -2.24], [-4.984, 0.0, -1.417], [-7.476, -4.316, -1.417], [-2.492, 4.316, -1.417], [-2.492, 1.439, -0.823], [-4.984, 5.755, -0.823], [-7.476, 1.439, -0.823], [-0.757, 1.311, 0.0], [-5.741, -1.311, 0.0], [-0.979, 4.316, 0.0], [-3.249, 5.627, 0.0], [-0.757, 7.322, 0.0], [-3.471, 0.0, 0.0], [-5.741, 1.311, 0.0], [-3.249, 3.006, 0.0], [-5.963, 4.316, 0.0], [0.0, 2.878, 0.823], [-2.492, -1.439, 0.823], [-4.984, 2.878, 0.823], [-4.984, 0.0, 1.417], [-7.476, -4.316, 1.417], [-2.492, 4.316, 1.417], [-4.228, 1.567, 2.24], [-6.72, -0.128, 2.24], [-4.005, -1.439, 2.24], [-6.72, -2.75, 2.24], [-1.736, -0.128, 2.24], [-6.498, 2.878, 2.24], [-1.736, 5.884, 2.24], [-4.228, 4.188, 2.24], [-1.513, 2.878, 2.24], [-2.492, 1.439, 3.064], [-4.984, -2.878, 3.064], [0.0, 5.755, 3.064], [0.0, 2.878, 3.657], [-2.492, -1.439, 3.657], [-4.984, 2.878, 3.657], [-5.74, -1.567, 4.477], [-3.247, 0.132, 4.476], [-5.963, 1.442, 4.455], [-0.757, 7.086, 4.46], [-5.739, 4.459, 4.486], [-0.976, 1.439, 4.488], [-3.236, 2.754, 4.47], [-0.761, 4.443, 4.463], [-3.475, 5.759, 4.474], [-4.982, 0.004, 5.287], [-7.478, -4.313, 5.325], [-2.488, 4.335, 5.293], [-2.506, 1.428, 5.904], [-4.956, -2.876, 5.91], [-0.012, 5.803, 5.869], [-6.485, 0.04, 6.658], [-1.714, 5.644, 6.691], [-6.731, 3.035, 6.689], [-6.738, -2.95, 6.739], [-4.007, 4.261, 6.705], [-4.216, -1.301, 6.727], [-1.724, 2.982, 6.739], [-4.233, 1.359, 6.709], [-1.519, 0.04, 6.778], [-7.447, -1.349, 7.453], [-2.464, 7.207, 7.724], [-5.052, 2.885, 7.623], [-2.506, 4.218, 8.086], [-4.941, 0.052, 8.079], [-0.025, 0.143, 8.17], [-5.737, 4.282, 8.87], [-3.164, 5.791, 8.821], [-0.738, 4.212, 8.877], [-5.752, 1.542, 8.892], [-5.992, -1.414, 8.906], [-0.93, 7.357, 8.996], [-3.373, 2.814, 9.135], [-0.803, 1.564, 9.29], [-3.344, -0.152, 8.993], [-7.483, 1.592, 9.452], [-4.883, 5.833, 9.539], [-2.561, 1.138, 10.003], [-3.398, 5.714, 11.383], [-7.382, -1.203, 10.546], [-4.384, 3.48, 10.674], [-0.129, 5.143, 11.169], [-6.235, 3.0, 11.33], [-5.545, -0.487, 11.423], [-3.963, 1.745, 11.553], [-6.718, -2.792, 11.697], [-1.433, 2.964, 11.935], [-1.832, 0.409, 11.727], [-0.085, -0.217, 12.365], [-1.453, 4.796, 12.85], [-5.85, 1.266, 12.419], [-5.46, -1.83, 12.962], [-2.646, 1.822, 13.176], [-0.606, 6.64, 13.284], [-6.883, -0.302, 13.486], [-4.347, 4.242, 13.643], [-3.809, -0.188, 15.029], [-7.051, -3.483, 15.143], [-2.239, 4.111, 15.557], [-0.872, 6.759, 15.394], [-6.824, -0.252, 15.54], [-5.205, 2.449, 15.669], [-1.966, 1.475, 16.657], [-4.444, 5.907, 16.443], [-2.309, -1.117, 18.064], [-3.915, 3.274, 18.168], [-6.849, -1.824, 18.141], [-1.144, 4.816, 18.265], [-6.851, 3.806, 17.965], [-4.934, 0.467, 18.081], [-1.888, 1.546, 19.523], [-4.346, 5.854, 19.475], [-3.895, -0.196, 20.941], [-2.339, 4.153, 21.0], [-6.86, -3.693, 20.884], [-1.18, 6.88, 20.931], [-6.869, -0.569, 20.998], [-5.086, 2.555, 20.907], [-1.859, 1.506, 22.382], [-4.411, 5.841, 22.381], [-2.334, -1.136, 23.788], [-3.892, 3.24, 23.723], [-6.872, -1.911, 23.919], [-1.138, 4.809, 23.728], [-6.834, 3.537, 23.558], [-5.107, 0.534, 23.628]]}}], "notes_on_the_results": {"notes": ["in cell 1 one or more of the contact's atoms have at least four O neighbours, as in their oxide, which the mixed layer's thickness can miss; the barrier is that of this reacted interface", "in cell 1 the two interfaces together hold much more O than the semiconductor's formula gives, as the search could add and remove atoms; a real contact with less O to draw on could have another barrier", "at electron barriers under 0.27 eV the Fermi level is inside r²SCAN's own conduction band, whose electrons may hold the barrier up", "in its cell the two crystals have mixed, so the interface isn't abrupt: the barrier there is that of the mixed layer found, and not of the contact's own crystal and face, and the interface energy includes the heat of that reaction, as far as this thin cell and short search let it go", "the search could add or remove atoms at the chemical potentials given, as if from a reservoir, and the interface energy includes what that gained; had the two crystals been their only source, with pure elements left over, the same cells would give −1.30 J/m², or less if those elements reacted in turn"]}, "run_times": ["structure search with the learned potential PET-MAD (207 atoms): 919 s on 16 vCPUs (AMD EPYC).", "r²SCAN relaxation in our DFT code (207 atoms): 1,825 s on 16 vCPUs (AMD EPYC).", "r²SCAN single point in our DFT code (207 atoms): 4,974 s on 16 vCPUs (AMD EPYC)."]}